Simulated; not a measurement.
{"formula": "Pb2CuO2Cl2", "space_group": "I4/mmm", "property": "magnetic ground state among collinear orders", "method": {"name": "r²SCAN+rVV10", "program": "dft", "known_error": "On insulators without a U in our tests, it told rightly whether a magnet has a net moment or is an antiferromagnet in 124 of 135, missed measured ordered moments by 0.4 μB on average, and gave an order to 9 of 22 that really have none. Its competing phases and elements may have used any of our builds. Put on one zero, their energies agreed within 0.13 meV per atom in nine of ten, but about one magnetic run in fifty ended in another state."}, "notes": ["The moments are spins alone, and a site's is that within a sphere whose radius is about 0.4 of its atom's shortest bond.", "The values with spin–orbit coupling rest on a further run, with no atom moved and the spins started along c. All the others leave it out.", "r²SCAN binds monovalent Cu in oxides too weakly against divalent Cu and the metal, by about 0.1 eV for each Cu atom in our test against measurement. So it makes Cu₂O unstable against CuO and Cu, though the real one is stable.", "Without a U, the gap in r²SCAN+rVV10 of a compound with moments on an open d shell can be several times too narrow."], "caution": "Some of these results are doubtful; see the notes after them.", "structure": {"cell": {"a": 3.964, "c": 15.933}, "sites": [["Pb", "4e", 0, 0, 0.3929], ["Cu", "2a", 0, 0, 0], ["O", "4c", 0, 0.5, 0], ["Cl", "4e", 0, 0, 0.1802]], "relaxed_in": "r²SCAN+rVV10", "starting_structure": "a calculated one from the Materials Project"}, "values": {"magnetic_order": "antiferromagnetic", "kind_of_order_is_decided_in_this_method": true, "net_moment_μB_per_formula_unit": 0.0, "site_moments_μB": {"Cu": [0.53, -0.53]}, "with_spin_orbit": {"sizes_of_spin_moments_μB": {"Cu": 0.53}}, "without_it_on_the_same_k_points": {"sizes_of_spin_moments_μB": {"Cu": 0.53}}, "list_of_orders": [{"order": "the ground state's order (spins opposed in all of the Cu–Cu pairs at 3.97 Å and half at 8.44 Å)", "energy_meV_per_magnetic_atom": -101}, {"order": "parallel spins (0.4 μB on Cu)", "energy_meV_per_magnetic_atom": 0}, {"order": "spins opposed in half of the Cu–Cu pairs at 3.97 Å and half at 8.44 Å", "energy_meV_per_magnetic_atom": 1.8}, {"order": "spins opposed in none of the Cu–Cu pairs at 3.97 Å and all at 8.44 Å (0.2 μB on Cu)", "energy_meV_per_magnetic_atom": 4.5}]}, "ground_state": {"method": "r²SCAN+rVV10", "program": "dft", "energy_above_hull_meV_per_atom": 37}, "notes_on_the_results": {"notes": ["By their coarse meshes of k-points, the list's energies can be several meV off.", "Spins are opposed in all of the Cu–Cu pairs at 3.96 Å and in none at 5.61 Å. The spins form alternating (110) layers, 2.8 Å apart. The pairs that O bridges at over 140° are Cu–O–Cu at 3.96 Å (180°), all opposed.", "This is the lowest state found from six collinear starts. The list's distances and energies, per Cu, are from rougher runs with fewer k-points, on the structure relaxed from parallel spins. With the two compared states relaxed and with the full k-points, this state lies 105 meV per Cu below parallel spins. In the list, the states at 0 and +4.5 are metals."]}}